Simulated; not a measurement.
{"formula": "Sr2GeBr6", "space_group": "P2_1/c", "property": "orbital make-up of the electronic states", "method": {"name": "r²SCAN+rVV10, with Löwdin's projections of the states", "program": "our DFT code", "known_error": "In our tests on 61 crystals, our DFT code and VASP agreed within 0.05 eV on a centre and 1 point on a share nine times in ten, but another choice of orbitals often changes a share by 10 to 60% of itself, and typically moves a centre by 0.1 eV, or by 0.3 for an early metal's d and 0.7 for a metal's p."}, "notes": ["Our DFT code projects the states on free atoms' orbitals, made orthogonal by Löwdin's method, and our own script averages over energy, so counts and shares are approximate.", "A shell's centre is the mean energy of the middle 80% of its filled states, over all its element's atoms, and its marks are the means around their 10% and 90% points. Its count includes its share of the bonds, so a formally empty shell has one too.", "Energies are from the valence-band top, and states are counted down to −17 eV. A shell may have gaps between its marks, so its centre is a mean and needn't be a level. Weight in a distant band can pull a mark far out, and the centre too.", "The shares of the highest filled and the lowest empty state are means over any states that are degenerate with them. Those within 0.3 eV can differ, since a flatter band nearby can outweigh that state.", "The rest of the states lies in shells that aren't named, such as most elements' outer s, or in no orbital, as between the atoms. Most metals' empty p shells aren't projected on, so their neighbours' counts and shares take in part of that weight.", "The empty d shell of Sr is projected on for the shares, and not for the counts.", "The d shell of Sr is wide enough to take in part of the neighbours' states, so its weight in the filled states can be too high.", "These states are calculated without spin–orbit coupling, which would split Br 4p.", "The remaining notes are on the crystal's structure and ground state.", "The gap of a halide in r²SCAN+rVV10 is typically 25 to 35% too narrow, by our tests."], "values": {"filled_shells": {"Ge 4s": {"electrons_per_atom": 2.0, "centre_eV": -5.96, "lower_mark_eV": -8.8, "upper_mark_eV": -0.1}, "Ge 4p": {"electrons_per_atom": 1.7, "centre_eV": null, "lower_mark_eV": null, "upper_mark_eV": -2.4}, "Br 4p": {"electrons_per_atom": 5.6, "centre_eV": -2.26, "lower_mark_eV": -3.6, "upper_mark_eV": -1.2}}, "shares_within_0.3_eV_of_the_valence_band_top_percent": {"Br 4p": 70, "Ge 4s": 25, "Sr 4d": 3, "the rest": 1}, "shares_within_0.3_eV_of_the_conduction_band_bottom_percent": {"Ge 4p": 57, "Br 4p": 16, "Sr 4d": 14, "the rest": 13}, "shares_of_the_highest_filled_state_percent": {"Br 4p": 72, "Ge 4s": 24, "Sr 4d": 3, "the rest": 1}, "shares_of_the_lowest_empty_state_percent": {"Ge 4p": 57, "Sr 4d": 17, "Br 4p": 13, "the rest": 13}}, "structure": {"cell": {"a": 6.884, "b": 7.938, "c": 12.044, "beta": 123.9}, "sites": [["Sr", "4e", 0.2905, 0.1121, 0.7487], ["Ge", "2a", 0, 0, 0], ["Br", "4e", 0.1318, 0.0338, 0.2614], ["Br", "4e", 0.2227, 0.6864, 0.0591], ["Br", "4e", 0.3992, 0.1761, 0.0629]], "relaxed_in": "r²SCAN+rVV10", "starting_structure": "a calculated one from the Alexandria database"}, "ground_state": {"method": "r²SCAN+rVV10", "program": "our DFT code", "energy_above_hull_meV_per_atom": 11, "magnetic_order": "none"}, "notes_on_the_results": {"notes": ["Part of Ge 4p lies far down, among the s bands, which pull its lower mark down to −13.9 eV, and can pull its centre too, which comes out at −4.44 eV, so neither is given as a value."]}, "run_times": {"this_property": ["Our DFT code, r²SCAN+rVV10 single point with density of states, 2 runs (18 atoms, 48 k-points, 336-point k-mesh for the density of states): 58 to 77 s each on 16 vCPUs (Intel Xeon).", "Of these, the runs added for the analysis of the shells (methods run: r²SCAN+rVV10) used 15 vCPU-minutes.", "Of these, the runs added for the analysis of the band edges (methods run: r²SCAN+rVV10) used 21 vCPU-minutes.", "A calculation may also rest on runs that weren't added for it."]}}